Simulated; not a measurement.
{"formula": "MoP2O7", "space_group": "P2_1", "property": "band gap and magnetic moments under pressure", "method": {"name": "r²SCAN+U (U = 2.7 eV on Mo), from cells of slightly less and more volume with the shape and atoms relaxed, at 0 K", "program": "dft", "known_error": "In our tests of r²SCAN on nine mostly stiff crystals without moments, the gap's dE/d ln V was on average 1.0 eV from the measured one and its dE/dP 7 meV per GPa, though a soft crystal's error per GPa can be many times that, and those tests say nothing of a magnet's slopes."}, "notes": ["The remaining notes are on the crystal's structure and ground state.", "The gap in r²SCAN+U may be too narrow, but a U on Mo or W can also open a gap in a crystal that is really a metal.", "r²SCAN+U can choose the wrong magnetic order, or give one to a crystal that really has none."], "caution": "Some of these results are doubtful; see the notes after them.", "values": {"gap_slope_with_pressure_meV_per_GPa": null, "gap_slope_with_log_volume_eV": null, "least_direct_gap_slope_with_log_volume_eV": -1.42, "log_moment_slope_with_log_volume": 0.09, "hydrostatic_bulk_modulus_GPa": 56.0}, "structure": {"cell": {"a": 4.915, "b": 8.325, "c": 7.037, "beta": 106.54}, "sites": [["Mo", "2a", 0.2193, 0, 0.2286], ["P", "2a", 0.237, 0.7367, 0.6118], ["P", "2a", 0.3846, 0.3108, 0.0025], ["O", "2a", -0.0091, 0.6802, 0.685], ["O", "2a", 0.1466, 0.4336, 0.9622], ["O", "2a", 0.1379, 0.8386, 0.4303], ["O", "2a", 0.2856, 0.1396, 0.0042], ["O", "2a", 0.4243, 0.854, 0.7795], ["O", "2a", 0.4258, 0.5948, 0.5901], ["O", "2a", 0.4336, 0.827, 0.1401]], "relaxed_in": "r²SCAN+U (U = 2.7 eV on Mo)", "starting_structure": "a calculated one from the Alexandria database"}, "ground_state": {"method": "r²SCAN+U", "program": "dft", "energy_above_hull_meV_per_atom": 0, "band_gap_eV": 1.71, "magnetic_order": "ferromagnetic"}, "notes_on_the_results": {"notes": ["With 2% less and more volume (steps of 0.02 in ln V), and the shape and atoms relaxed, in the same magnetic order, the pressure changes by +1.01 and −1.23 GPa, which is a bulk modulus of 56.0 GPa. Each 1% of volume changes a by 0.24%, b by 0.51% and c by −0.01%, and the angles too.", "The r²SCAN+U gap changes by −6 meV when squeezed and by −12 meV when stretched. Those make no single slope. The squeezed side alone gives a dE/d ln V of 0.31 eV and the stretched side −0.60, and neither counts as a result.", "The least direct gap changes by +31 meV when squeezed and by −25 meV when stretched, so its dE/d ln V is −1.42 eV and its dE/dP is 25.4 meV per GPa.", "The integral of the spin density's size, which is 0.22 μB per atom, changes by −0.17% when squeezed and by +0.18% when stretched, so d ln m/d ln V is 0.09. The net moment doesn't change."]}, "run_times": {"this_property": ["r²SCAN+U relaxation in a fixed cell, 9 runs (20 atoms, 144 k-points, spin-polarised): from 48 s (2 steps) to 3.0 min (6 steps) on 16 vCPUs (Intel Xeon), summing to 18 min.", "r²SCAN+U single point with band energies, 3 runs (20 atoms, 144 k-points, spin-polarised): from 63 s (bands at 65 k-points) to 89 s (bands at 64 k-points) on 16 vCPUs (Intel Xeon), summing to 3.8 min.", "Together these used 5.8 vCPU-hours."]}}